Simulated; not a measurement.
{"formula": "Pa", "space_group": "I4/mmm", "property": "surface energy and work function", "of": {"face": "(1 0 0)", "termination": "half a plane of Pa, with Pa at 1.96 Å beneath it as cut"}, "method": {"name": "r²SCAN on a slab", "program": "dft", "known_error": "In our r²SCAN tests, work functions were 0.2 eV too low on average and up to 0.7 (37 faces of 16 crystals), and five elements' mean surface energies within 21% of measurement; compounds' are untested."}, "notes": ["The slab has no spin, so any moment that Pa would take up at the face is left out.", "The surface stress is rough: in our test on one face of a metal, it went from 0.8 to 1.9 N/m with the mesh and the thickness.", "The cut leaves half of one plane on each side, and a face that ends in a whole plane can have very different values.", "The cut breaks 32.1 Pa–Pa (3.20 Å) bonds per nm², for the two new faces together.", "The slab is bare and stoichiometric. A learned potential (PET-OMat) chose its cut and starting positions, from which r²SCAN relaxed it. A reconstruction may have been missed, and no other thickness was tried.", "The values leave out spin–orbit coupling.", "The remaining notes are on the crystal's structure and ground state.", "DFT can miss strong correlation in the 5f bands of protactinium, so the real states at the Fermi level may be quite different."], "values": {"surface_energy_J_per_m2": 1.85, "work_function_eV": 3.34, "tensile_surface_stress_averaged_over_directions_N_per_m": 1.3, "outer_atoms_move_out_from_slab_middle_A": {"Pa": -0.42}}, "structure": {"cell": {"a": 3.927, "c": 3.175}, "sites": [["Pa", "2a", 0, 0, 0]], "relaxed_in": "r²SCAN", "starting_structure": "a measured one from the Crystallography Open Database", "slab": {"atoms": 16, "thickness_A": 15.7, "surface_cell": {"a": 3.17, "b": 7.85, "gamma": 90.0}}}, "ground_state": {"method": "r²SCAN", "program": "dft", "energy_above_hull_meV_per_atom": 0, "magnetic_order": "none"}, "notes_on_the_results": {"notes": ["Another cut of this face gives 1.85 J/m²."]}, "run_times": {"this_property": ["The learned potential PET-OMat, screening and relaxations of candidate slabs, 3 runs (at most 112 atoms): from 14 s (1 face) to 77 s (12 faces) on 16 vCPUs (AMD EPYC), summing to 1.9 min.", "r²SCAN relaxation in a fixed cell (6 atoms, 144 k-points, cell with vacuum, 4 steps): 32 s on 4 vCPUs (AMD EPYC).", "r²SCAN relaxation in a fixed cell, 3 runs (cell with vacuum): from 11 s (6 atoms, 144 k-points, 4 steps) to 37 s (16 atoms, 60 k-points, 5 steps) on 16 vCPUs (AMD EPYC), summing to 65 s.", "r²SCAN single point, 7 runs: from 20 s (1 atom, 7,776 k-points) to 55 s (8 atoms, 252 k-points, cell with vacuum) on 4 vCPUs (AMD EPYC), summing to 4.4 min.", "r²SCAN single point (16 atoms, 126 k-points, cell with vacuum): 36 s on 16 vCPUs (AMD EPYC).", "Together these used 77 vCPU-minutes.", "These runs were for 4 cuts of its faces together."]}}